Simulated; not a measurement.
{"formula": "CuBe2GaS4", "space_group": "I-42m", "property": "electronic permittivity and Born charges", "method": {"name": "HSE06 perturbation theory, with the ions held, on the structure from r²SCAN", "program": "dft", "known_error": "In our tests of HSE06 on 19 crystals without moments, the electronic permittivity was typically 2% from the measured one, and at worst 35% too low."}, "notes": ["Those differ slightly, which adds to the error of any difference between the runs, and can by itself fail a check.", "The indices and the reflectance, at normal incidence, hold well below the gap and above the vibrations, and the polarisability is by Clausius and Mossotti's relation. A single permittivity is a mean over directions, and the single index and the reflectance follow from the mean electronic permittivity. The principal indices are listed lowest first, and the birefringence is their spread.", "Tensors have x along a and y in the plane of a and b, and a Born tensor is that of the atom at its site's listed position, with a row for each direction of the field.", "The structure's stability wasn't tested in HSE06.", "The remaining notes are on the crystal's structure and ground state.", "r²SCAN puts Cu's and Ag's filled d levels too high, so such a compound's gap is typically 0.6 to 1.1 eV too narrow, and can close."], "structure": {"cell": {"a": 5.076, "c": 10.202}, "sites": [["Cu", "2a", 0, 0, 0], ["Be", "4d", 0, 0.5, 0.25], ["Ga", "2b", 0, 0, 0.5], ["S", "8i", 0.2495, 0.2495, 0.1363]], "relaxed_in": "r²SCAN", "starting_structure": "a calculated one, made by putting other elements into a structure from the Materials Project or the Crystallography Open Database and relaxing it with the learned potential PET-OMat"}, "values": {"electronic_permittivity": 5.58, "refractive_index": 2.36, "principal_refractive_indices": [2.356, 2.356, 2.376], "birefringence": 0.019, "reflectance_below_the_gap": 0.164, "electronic_polarisability_Å3_per_formula_unit": 19.0, "electronic_permittivity_tensor": [[5.55, 0, 0], [0, 5.55, 0], [0, 0, 5.64]], "born_charges_e": [{"site": "Cu", "mean": 0.54, "tensor": [[0.51, 0, 0], [0, 0.51, 0], [0, 0, 0.59]]}, {"site": "Be", "mean": 1.8, "tensor": [[1.83, -0.16, 0], [0.16, 1.83, 0], [0, 0, 1.73]]}, {"site": "Ga", "mean": 2.68, "tensor": [[2.61, 0, 0], [0, 2.61, 0], [0, 0, 2.82]]}, {"site": "S", "mean": -1.7, "tensor": [[-1.7, 0.2, 0.29], [0.2, -1.7, 0.29], [0.18, 0.18, -1.71]]}]}, "ground_state": {"method": "r²SCAN", "program": "dft", "energy_above_hull_meV_per_atom": 27, "magnetic_order": "none"}, "run_times": {"this_property": ["HSE06 single point (8 atoms, 32 k-points): 9 s on 16 vCPUs (AMD EPYC).", "HSE06 DFPT permittivity and Born charges with their ground state (8 atoms, 32 k-points): 3.8 min on 16 vCPUs (AMD EPYC).", "HSE06 DFPT permittivity and Born charges with their ground state (8 atoms, 147 k-points): 19 min on 32 vCPUs (Intel Xeon).", "r²SCAN DFPT permittivity and Born charges with their ground state (8 atoms, 32 k-points): 39 s on 4 vCPUs (AMD EPYC).", "r²SCAN DFPT permittivity and Born charges with their ground state (8 atoms, 128 k-points, 128-point k-mesh for the density and further k-points of its own for the field's response): 21 s on 4 vCPUs (AMD EPYC).", "Together these used 11 vCPU-hours."]}}